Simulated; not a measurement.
{"formula": "Sc4Co3In", "space_group": "P4/mmm", "property": "magnetic ground state among collinear orders", "method": {"name": "r²SCAN", "program": "dft", "known_error": "On metals of V to Ni other than oxides and halides in our tests, it told rightly whether a magnet has a net moment or is an antiferromagnet in 82 of 96, made strong magnets' net moments 14% too large on average, and gave moments to 13 of 22 that have no magnetic order. Its competing phases and elements may have used any of our builds. Put on one zero, their energies agreed within 0.13 meV per atom in nine of ten, but about one magnetic run in fifty ended in another state."}, "notes": ["The moments are spins alone, and a site's is that within a sphere whose radius is about 0.4 of its atom's shortest bond.", "A label such as Sc1 counts that element's sites, in the structure's order.", "The polarisation is averaged over about 0.1 eV.", "Moments that are too large can reverse the polarisation's sign, as they do in iron.", "r²SCAN puts the magnetic metals Cr, Fe and Co too low in energy beside many of their compounds, so one that has been made can seem unstable, most of all where that element is among its competing phases.", "In our tests r²SCAN made most magnetic metals' net moments too large, a few by over half. A weak moment can be several times too large, and even a large one may not be real."], "caution": "Some of these results are doubtful; see the notes after them.", "values": {"magnetic_order": "ferromagnetic", "kind_of_order_is_decided_in_this_method": true, "net_moment_μB_per_formula_unit": 1.42, "magnetisation_T": 0.12, "site_moments_μB": {"Sc1": -0.38, "Sc2": -0.21, "Co1": 1.27, "Co2": 1.35, "In": 0.04}, "spin_polarisation_at_fermi_level_percent": 41, "list_of_orders": [{"order": "parallel spins", "energy_meV_per_magnetic_atom": 0}, {"order": "spins opposed in none of the Co1–Co2 pairs at 3.19 Å, none of the Co1–Co1 pairs at 3.20 Å and 8% of the Co2–Co2 pairs at 7.16 Å", "energy_meV_per_magnetic_atom": 2.4}, {"order": "spins opposed in half of the Co1–Co2 pairs at 3.19 Å, none of the Co1–Co1 pairs at 3.20 Å and 38% of the Co2–Co2 pairs at 7.16 Å", "energy_meV_per_magnetic_atom": 45}, {"order": "spins opposed in all of the Co1–Co2 pairs at 3.19 Å, none of the Co1–Co1 pairs at 3.20 Å and 8% of the Co2–Co2 pairs at 7.16 Å", "energy_meV_per_magnetic_atom": 55}]}, "structure": {"cell": {"a": 3.199, "c": 13.564}, "sites": [["Sc", "2g", 0, 0, 0.1147], ["Sc", "2g", 0, 0, 0.3414], ["Co", "1c", 0.5, 0.5, 0], ["Co", "2h", 0.5, 0.5, 0.2353], ["In", "1d", 0.5, 0.5, 0.5]], "relaxed_in": "r²SCAN", "starting_structure": "a guess, made by putting other elements into another crystal's structure, and relaxing or resizing it with learned potentials"}, "ground_state": {"method": "r²SCAN", "program": "dft", "energy_above_hull_meV_per_atom": 1}, "notes_on_the_results": {"notes": ["By their coarse meshes of k-points, the list's energies can be several meV off.", "The opposed moments on Sc are too small to count in the order's name, and over 0.5 μB they would make it ferrimagnetic.", "This is the lowest state found from 16 collinear starts. The list's distances and energies, per Co, are from rougher runs with fewer k-points, on the structure relaxed from parallel spins. With the full k-points, and relaxed only where that promised a gain, the best other state lies 5.1 meV per Co higher. The list leaves out further states, from +54 up."]}}